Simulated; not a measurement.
{"formula": "B4C", "space_group": "Cm", "property": "the electronic and static permittivities, Born charges and optical vibrations at Γ", "method": {"name": "the dielectric response, starting from the crystal as relaxed in BLYP", "program": "our DFT code", "run_in": "BLYP", "as_run": ["Our DFT code calculated the response to a field and the vibrations at Γ by perturbation theory in BLYP, for the relaxed crystal."], "by_quantity": ["birefringence: BLYP, of the electrons alone, at long wavelengths; in size", "refractive index: BLYP, of the electrons alone, at long wavelengths"], "in_general": "Perturbation theory gives the electronic permittivity and, except in most magnets, the Born charges. Where it can't take the ground state's functional, another stands in. Harmonic vibrations give the ions' part. Against measurements, r²SCAN's electronic permittivity was typically 5% off (HSE06's 2%), at worst 31% high or 66% low, and the top frequency 3%. Across 120 crystals, r²SCAN's static permittivity was typically 4% off below 20, and 21% above. Our DFT code gives the electrons' response and force constants. A repeat uses VASP. Our own scripts take slopes where runs give only forces or Berry phases, impose symmetry and sum rules, find the modes, and apply Gonze and Lee's formulas.", "caveats": ["Real boron carbide has mostly B₁₁C icosahedra and C–B–C chains, and is rhombohedral because the C takes different places in different icosahedra. In this ordered monoclinic model it always takes the same."]}, "notes": ["Our DFT code calculated the response to a field and the vibrations at Γ by perturbation theory in BLYP, for the relaxed crystal."], "values": {"electronic_permittivity": 6.77, "static_permittivity": 7.7, "refractive_index": 2.602, "birefringence": 0.05, "lowest_optical_vibration_at_Γ_in_cm⁻¹": 400, "highest_vibration_at_Γ_without_the_longitudinal_shift_in_cm⁻¹": 1581, "highest_vibration_at_Γ_with_the_longitudinal_shift_in_cm⁻¹": 1613}, "structure": {"cell": {"a": 8.816, "b": 5.641, "c": 5.093, "beta": 118.94}, "sites": [["B", "2a", 0, 0, 0], ["B", "2a", 0.1861, 0, 0.6557], ["B", "2a", 0.3842, 0, 0.6306], ["B", "2a", 0.6944, 0, 0.8102], ["B", "4b", 0.0252, 0.1623, 0.3229], ["B", "4b", 0.133, 0.2563, 0.1195], ["B", "4b", 0.2516, 0.2537, 0.5133], ["B", "4b", 0.3577, 0.1612, 0.3055], ["C", "2a", 0.1967, 0, 0.9935], ["C", "2a", 0.5744, 0, 0.9243], ["C", "2a", 0.8161, 0, 0.7011]], "relaxed_in": "BLYP", "starting_structure": "a calculated one from the Materials Project"}, "notes_on_the_results": {"notes": ["Electronic permittivity ε∞, with the ions held: 6.77 along b, and from 6.64 to 6.90 in the plane of a and c, with a mean of 6.77. Well below the gap and above the vibrations, the mean gives a refractive index of 2.602, and the birefringence is 0.050.", "Born charges in e, as means over directions, with their range over an element's sites: B −0.18 to +2.35, C −1.85 to −0.70.", "Static permittivity, with the ions free and the cell held: 7.97 along b, and from 7.33 to 7.82 in the plane of a and c, with a mean of 7.71. Of the 0.94 that the ions add to the mean, 0.17 comes from the vibration at 400 cm⁻¹ (kinetic energy 95% B), 0.11 from that at 1047 cm⁻¹ (64% B and 36% C) and 0.10 from that at 1014 cm⁻¹ (78% B and 22% C). The polar vibrations' mean frequency, weighted by what each adds and taken over inverse squares, is 580 cm⁻¹.", "Optical vibrations at Γ, without the longitudinal shift, run from 400 to 1581 cm⁻¹, and number 42. The lowest one's kinetic energy is 95% B, and the highest one's 64% B and 36% C. With the field that a long polar wave brings, the highest frequency in any direction is 1613 cm⁻¹."]}, "run_times": {"this_calculation": ["Our DFT code, BLYP DFPT Γ-point phonons, permittivity and Born charges with their ground state (15 atoms, 80 k-points, 96-point k-mesh for the field's response in a reduced basis): 46 s on 16 vCPUs (AMD EPYC)."]}}